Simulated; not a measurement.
{"formula": "LaRhAs", "space_group": "I4_1md", "property": "Raman spectrum", "method": {"name": "harmonic modes at Γ, from force constants by perturbation theory in r²SCAN", "program": "The DFT code, with our own scripts for the modes and their symmetries", "known_error": "In our tests on 8 metals, half of 23 measured Raman lines were met within 2.1%, but three were 13 to 15% off."}, "notes": ["Only a few kinds of bond are examined in naming a mode's motion, so it may also stretch others.", "The lines' areas aren't calculated.", "The k-points can move a metal's low modes far: in our tests a denser mesh raised one by half in one metal, and made a large imaginary one real in another."], "caution": "Some of these results are doubtful; see the notes after them.", "values": {"lines_allowed_by_symmetry": 10, "strongest_line_cm-1": null, "strongest_line_percent_of_area": null, "strongest_line_efficiency_1e-9_per_cm_per_sr": null, "total_efficiency_1e-9_per_cm_per_sr": null, "lines": [{"frequency_cm-1": 63, "symmetry": "E", "kinetic_energy_and_motion": "La 61%, As 25%"}, {"frequency_cm-1": 94, "symmetry": "E", "kinetic_energy_and_motion": "Rh 87%"}, {"frequency_cm-1": 95, "symmetry": "A1", "kinetic_energy_and_motion": "La 56%, Rh 32%"}, {"frequency_cm-1": 102, "symmetry": "B1", "kinetic_energy_and_motion": "La 81%"}, {"frequency_cm-1": 108, "symmetry": "E", "kinetic_energy_and_motion": "La 59%, Rh 31%"}, {"frequency_cm-1": 137, "symmetry": "E", "kinetic_energy_and_motion": "As 75%, La 23%"}, {"frequency_cm-1": 153, "symmetry": "B1", "kinetic_energy_and_motion": "Rh 82%, La 17%"}, {"frequency_cm-1": 214, "symmetry": "B1", "kinetic_energy_and_motion": "As 94%; stretches Rh–As"}, {"frequency_cm-1": 235, "symmetry": "A1", "kinetic_energy_and_motion": "As 64%, Rh 36%; stretches Rh–As"}, {"frequency_cm-1": 242, "symmetry": "E", "kinetic_energy_and_motion": "As 65%, Rh 34%; stretches Rh–As"}], "optical_modes_by_where_symmetry_allows_them": {"Raman": "3B1", "Raman and infrared": "2A1 + 5E"}}, "structure": {"cell": {"a": 4.201, "c": 14.978}, "sites": [["La", "4a", 0, 0, 0], ["Rh", "4a", 0, 0, 0.4156], ["As", "4a", 0, 0, 0.5806]], "relaxed_in": "r²SCAN", "starting_structure": "a measured one from the Crystallography Open Database"}, "ground_state": {"method": "r²SCAN", "program": "dft", "energy_above_hull_meV_per_atom": 0, "magnetic_order": "none"}, "notes_on_the_results": {"notes": ["In r²SCAN the crystal has no gap, so any laser would be in resonance.", "A separate calculation of its harmonic spectrum, by frozen waves, found no imaginary mode at its own wavevectors."]}, "run_times": {"this_property": ["r²SCAN DFPT Γ-point phonons with their ground state (6 atoms, 800 k-points): 6.2 min on 16 vCPUs (AMD EPYC)."]}}